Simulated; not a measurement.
{"material": "NiSb on 6H-SiC(0001)", "family": "contacts to silicon carbide", "design": {"semiconductor": "6H-SiC", "face": "(0001)", "contact": "NiSb"}, "name": "NiSb on 6H-SiC(0001)", "semiconductor": "6H-SiC", "semiconductor_face": "(0001)", "contact": "NiSb", "contact_structure": "NiAs type", "contact_space_group": "P6_3/mmc", "spin": "none, so any magnetic order is left out", "terminating_element": null, "segregated_element": null, "method": "Periodic cells of alternating semiconductor and contact, each with two interfaces and its own orientation of the contact, which takes the strain. The learned potential PET-MAD chose each cell's endings and arrangement. Our DFT code then relaxed all but the semiconductor's middle in r²SCAN (PAW, 480 eV). A barrier joins r²SCAN's Fermi level to the bulk's HSE06 band edges through the electrostatic potential in that middle, with spin–orbit coupling in the valence edge. It is the named face's, and the interface energy is the mean of that face's and the opposite one's. The interface energy is against the bulk semiconductor and the strained contact, whose strain energy is the learned potential's, at the chemical potentials given, which are in the middle of any range that is left free, and against the pure element for any added atoms. That with no reservoir has each cell at the potentials that favour it least, of those that the two crystals allow. A relaxation has settled once its forces are under 0.12 eV/Å and the next step promises under 0.03 eV, or once they are under 0.35 eV/Å and two steps have gained under 0.03 eV.", "check_against_measurements": {"summary": "This method failed its comparison with measurements on such contacts. Against 8 published barriers of cleanly laid or reacted contacts on bare 6H-SiC, it was 0.39 eV off (root mean square), and 0.18 eV too high on average. Seven more, on oxygen-covered 3C-SiC, were 0.71 eV too low. Over all 15, the difference between two contacts was 0.51 eV off, which is worse than the 0.41 eV of predicting none, and had the right sign in only 12 of 23 pairs that differ by 0.2 eV or more. Most compounds, and interface energies, are unchecked. The calculated gaps are 0.11 to 0.14 eV under the measured ones in Hara's thesis (Kyoto University). So these values are this method's, and aren't known to be a real contact's.", "properties": {}}, "notes": ["on this polar face the barrier is rough, as the potential's slope in the semiconductor's middle is followed in a straight line to the face", "every interface is clean and at 0 K; the search lets the outer 3 to 4 Å of each crystal mix, which for a reactive metal can take up most or all of the contact, as that may be only 11 Å thick", "the search is short and can miss the lowest arrangement, and the barriers have no image lowering or band bending", "the k-mesh is shifted to leave out the zone's centre, so states at a band's very edge aren't sampled; a negative barrier means that the Fermi level lies in the band, and its size is rough", "VASP supplied the band edges' small steps from the k-mesh to the true extrema, and the spin–orbit shift", "the search could add or remove outer atoms, so the element that meets the contact needn't be the one that usually ends this face"], "electron_barrier_eV": 0.9, "hole_barrier_eV": 2.01, "hse06_band_gap_eV": 2.91, "interface_energy_J_per_m2": 1.53, "interface_energy_with_no_reservoir_J_per_m2": 2.02, "values_are": "means over the cells", "cells_without_a_result": 0, "barrier_standard_error_eV": 0.29, "barrier_standard_error_is": "from these cells' scatter", "chemical_potentials_against_the_elements_eV": {"Si": -0.36, "C": -0.36, "Ni": -0.25, "Sb": -0.25}, "cells": [{"contact_face": "(0001)", "contact_strains_percent": [3.5, 3.5], "area_angstrom2": 57.4, "formula": "C56Ni26Sb24Si63", "electron_barrier_eV": 1.19, "hole_barrier_eV": 1.72, "interface_energy_J_per_m2": 1.44, "rough_electron_barrier_at_the_opposite_face_eV": 1.33, "k_mesh": [4, 4, 1], "largest_force_eV_per_angstrom": 0.088, "relaxation_settled": true, "thickest_mixed_layer_angstrom": 0.0, "contact_atoms": 50, "contact_atoms_over_3.6_angstrom_from_the_semiconductors": 35, "structure_from_the_learned_potential": {"lattice_angstrom": [[-1.538, 7.993, 0.0], [-6.153, -5.329, 0.0], [-1.379, 3.394, 37.775]], "species": ["Ni", "Ni", "Ni", "Ni", "Sb", "Sb", "Sb", "Sb", "Ni", "Ni", "Ni", "Ni", "Si", "Si", "Si", "Si", "Si", "Si", "Si", "C", "C", "C", "C", "C", "C", "C", "Si", "Si", "Si", "Si", "Si", "Si", "Si", "C", "C", "C", "C", "C", "C", "C", "Si", "Si", "Si", "Si", "Si", "Si", "Si", "C", "C", "C", "C", "C", "C", "C", "Si", "Si", "Si", "Si", "Si", "Si", "Si", "C", "C", "C", "C", "C", "C", "C", "Si", "Si", "Si", "Si", "Si", "Si", "Si", "C", "C", "C", "C", "C", "C", "C", "Si", "Si", "Si", "Si", "Si", "Si", "Si", "C", "C", "C", "C", "C", "C", "C", "Si", "Si", "Si", "Si", "Si", "Si", "Si", "C", "C", "C", "C", "C", "C", "C", "Si", "Si", "Si", "Si", "Si", "Si", "Si", "C", "C", "C", "C", "C", "C", "C", "Si", "Si", "Si", "Si", "Si", "Si", "Si", "Ni", "Sb", "Ni", "Sb", "Sb", "Ni", "Sb", "Ni", "Ni", "Ni", "Sb", "Sb", "Sb", "Sb", "Ni", "Ni", "Ni", "Ni", "Sb", "Sb", "Sb", "Sb", "Ni", "Ni", "Ni", "Ni", "Sb", "Sb", "Sb", "Sb", "Ni", "Ni", "Ni", "Ni", "Sb", "Sb", "Sb", "Sb"], "cartesian_positions_angstrom": [[-1.534, 6.213, -13.661], [-4.686, 3.493, -13.598], [-0.769, 2.309, -13.596], [-3.757, -0.492, -13.596], [-4.608, -2.672, -12.514], [-1.387, 0.056, -12.453], [-2.429, 4.094, -12.455], [-5.406, 1.17, -12.456], [-1.538, 6.215, -11.097], [-1.374, 2.331, -11.031], [-4.415, 2.973, -11.033], [-3.448, 0.016, -11.032], [-1.053, 4.359, -9.839], [-6.331, 2.236, -9.838], [-1.85, -1.272, -9.838], [-3.08, 1.772, -9.733], [-4.735, -1.154, -9.653], [-5.865, -3.521, -9.655], [-4.787, 4.673, -9.657], [-1.514, 4.425, -7.946], [-6.154, 1.804, -7.947], [-1.564, -0.903, -7.947], [-3.078, 1.775, -7.865], [-4.609, -0.906, -7.794], [-4.634, 4.442, -7.796], [-6.142, -3.538, -7.796], [-3.061, 5.316, -7.278], [-6.153, 0.019, -7.277], [-0.019, -0.009, -7.278], [-1.532, 2.675, -7.242], [-4.631, 2.664, -7.242], [-3.07, -0.014, -7.241], [-4.616, -2.665, -7.142], [-4.616, -2.665, -5.285], [-6.157, 0.012, -5.367], [-3.069, 0.0, -5.348], [-4.62, 2.657, -5.347], [-0.011, -0.009, -5.367], [-1.544, 2.672, -5.348], [-3.066, 5.325, -5.367], [-6.162, -3.559, -4.714], [-1.534, 4.447, -4.723], [-4.617, -0.878, -4.714], [-6.162, 1.778, -4.723], [-1.536, -0.895, -4.723], [-3.077, 1.776, -4.719], [-4.606, 4.437, -4.714], [-6.153, -3.553, -2.831], [-1.538, 4.441, -2.831], [-4.615, -0.888, -2.831], [-6.153, 1.776, -2.831], [-1.538, -0.888, -2.831], [-3.077, 1.776, -2.831], [-4.615, 4.441, -2.831], [-1.538, 0.888, -2.204], [-3.077, 3.553, -2.204], [-6.153, -1.776, -2.204], [-1.538, 6.217, -2.204], [-3.077, -1.776, -2.204], [-4.615, 0.888, -2.204], [-6.153, 3.553, -2.204], [-1.538, 0.888, -0.317], [-3.077, 3.553, -0.317], [-6.153, -1.776, -0.317], [-1.538, 6.217, -0.317], [-3.077, -1.776, -0.317], [-4.615, 0.888, -0.317], [-6.153, 3.553, -0.317], [-4.615, -2.664, 0.314], [-6.153, 0.0, 0.314], [-3.077, 0.0, 0.314], [-4.615, 2.664, 0.314], [0.0, 0.0, 0.314], [-1.538, 2.664, 0.314], [-3.077, 5.329, 0.314], [-4.615, -2.664, 2.206], [-6.153, 0.0, 2.206], [-3.077, 0.0, 2.206], [-4.615, 2.664, 2.206], [0.0, 0.0, 2.206], [-1.538, 2.664, 2.206], [-3.077, 5.329, 2.206], [-1.538, 0.888, 2.831], [-3.077, 3.553, 2.831], [-6.153, -1.776, 2.831], [-1.538, 6.217, 2.831], [-3.077, -1.776, 2.831], [-4.615, 0.888, 2.831], [-6.153, 3.553, 2.831], [-1.538, 0.889, 4.722], [-3.076, 3.553, 4.724], [-6.154, -1.776, 4.72], [-1.538, 6.215, 4.724], [-3.077, -1.776, 4.72], [-4.615, 0.891, 4.722], [-6.152, 3.554, 4.724], [-6.154, -3.551, 5.345], [-1.537, 4.438, 5.351], [-4.616, -0.887, 5.341], [-6.155, 1.777, 5.348], [-1.539, -0.889, 5.344], [-3.076, 1.778, 5.349], [-4.612, 4.443, 5.349], [-4.617, -0.886, 7.228], [-1.541, -0.887, 7.233], [-6.152, -3.549, 7.234], [-6.162, 1.779, 7.246], [-3.08, 1.778, 7.248], [-4.608, 4.448, 7.248], [-1.534, 4.434, 7.252], [-4.623, 2.669, 7.858], [-6.146, -0.003, 7.863], [-4.618, -2.657, 7.861], [-3.08, -0.007, 7.861], [-0.017, 0.011, 7.869], [-3.063, 5.341, 7.872], [-1.53, 2.651, 7.878], [-3.092, -0.004, 9.746], [-4.601, -2.652, 9.752], [-0.038, 0.017, 9.755], [-6.142, -0.009, 9.776], [-4.642, 2.669, 9.782], [-3.041, 5.346, 9.785], [-1.522, 2.629, 9.797], [-6.213, 1.773, 10.337], [-4.592, 4.459, 10.335], [-3.098, 1.762, 10.356], [-1.518, 4.409, 10.37], [-4.599, -0.89, 10.454], [-6.091, -3.558, 10.503], [-1.574, -0.858, 10.5], [-4.488, -1.034, 12.712], [-7.103, 2.112, 12.789], [-5.504, -3.415, 12.806], [-3.534, 1.298, 12.858], [-0.842, 3.913, 12.862], [-1.894, -0.729, 12.828], [-4.448, 4.935, 12.864], [-1.466, 1.699, 14.221], [-5.128, 2.861, 14.228], [-2.102, 5.57, 14.257], [-5.241, -3.292, 15.43], [-2.126, -0.602, 15.438], [-2.909, 3.394, 15.528], [-5.982, 0.72, 15.505], [-1.368, 1.587, 16.716], [-4.431, -1.076, 16.573], [-2.129, 5.627, 16.734], [-5.249, 2.956, 16.72], [-6.73, -1.507, 17.926], [-3.691, 1.153, 17.927], [-7.528, 2.5, 17.918], [-4.459, 5.183, 17.927], [-1.374, 1.611, 19.184], [-4.446, -1.052, 19.158], [-2.141, 5.604, 19.187], [-5.221, 2.95, 19.183], [-5.214, -3.261, 20.413], [-2.144, -0.616, 20.412], [-5.986, 0.722, 20.412], [-2.92, 3.389, 20.406], [-1.373, 1.613, 21.645], [-4.441, -1.053, 21.658], [-2.149, 5.601, 21.662], [-5.22, 2.953, 21.66], [-6.759, -1.474, 22.881], [-3.698, 1.157, 22.879], [-7.508, 2.493, 22.881], [-4.45, 5.165, 22.896]]}, "structure_relaxed_in_r2scan": {"lattice_angstrom": [[-1.538, 7.993, 0.0], [-6.153, -5.329, 0.0], [-1.368, 3.397, 37.798]], "species": ["Ni", "Ni", "Ni", "Ni", "Sb", "Sb", "Sb", "Sb", "Ni", "Ni", "Ni", "Ni", "Si", "Si", "Si", "Si", "Si", "Si", "Si", "C", "C", "C", "C", "C", "C", "C", "Si", "Si", "Si", "Si", "Si", "Si", "Si", "C", "C", "C", "C", "C", "C", "C", "Si", "Si", "Si", "Si", "Si", "Si", "Si", "C", "C", "C", "C", "C", "C", "C", "Si", "Si", "Si", "Si", "Si", "Si", "Si", "C", "C", "C", "C", "C", "C", "C", "Si", "Si", "Si", "Si", "Si", "Si", "Si", "C", "C", "C", "C", "C", "C", "C", "Si", "Si", "Si", "Si", "Si", "Si", "Si", "C", "C", "C", "C", "C", "C", "C", "Si", "Si", "Si", "Si", "Si", "Si", "Si", "C", "C", "C", "C", "C", "C", "C", "Si", "Si", "Si", "Si", "Si", "Si", "Si", "C", "C", "C", "C", "C", "C", "C", "Si", "Si", "Si", "Si", "Si", "Si", "Si", "Ni", "Sb", "Ni", "Sb", "Sb", "Ni", "Sb", "Ni", "Ni", "Ni", "Sb", "Sb", "Sb", "Sb", "Ni", "Ni", "Ni", "Ni", "Sb", "Sb", "Sb", "Sb", "Ni", "Ni", "Ni", "Ni", "Sb", "Sb", "Sb", "Sb", "Ni", "Ni", "Ni", "Ni", "Sb", "Sb", "Sb", "Sb"], "cartesian_positions_angstrom": [[-1.539, 6.21, -13.66], [-4.713, 3.493, -13.585], [-0.796, 2.336, -13.607], [-3.762, -0.511, -13.574], [-4.641, -2.681, -12.481], [-1.399, 0.059, -12.454], [-2.45, 4.093, -12.432], [-5.403, 1.175, -12.441], [-1.541, 6.208, -11.103], [-1.28, 2.378, -11.05], [-4.499, 3.013, -11.034], [-3.443, -0.042, -11.037], [-1.035, 4.373, -9.831], [-6.344, 2.225, -9.826], [-1.852, -1.278, -9.831], [-3.067, 1.786, -9.796], [-4.74, -1.146, -9.64], [-5.856, -3.54, -9.634], [-4.775, 4.69, -9.635], [-1.511, 4.43, -7.942], [-6.155, 1.801, -7.938], [-1.56, -0.904, -7.939], [-3.073, 1.779, -7.906], [-4.608, -0.906, -7.785], [-4.631, 4.446, -7.782], [-6.139, -3.54, -7.782], [-3.058, 5.32, -7.27], [-6.151, 0.017, -7.267], [-0.016, -0.01, -7.268], [-1.533, 2.673, -7.255], [-4.621, 2.663, -7.256], [-3.07, -0.005, -7.256], [-4.613, -2.664, -7.13], [-4.614, -2.665, -5.279], [-6.156, 0.009, -5.359], [-3.065, 0.003, -5.352], [-4.617, 2.653, -5.353], [-0.006, -0.009, -5.359], [-1.546, 2.671, -5.351], [-3.064, 5.326, -5.36], [-6.163, -3.557, -4.716], [-1.535, 4.444, -4.723], [-4.612, -0.877, -4.716], [-6.157, 1.776, -4.724], [-1.536, -0.892, -4.724], [-3.076, 1.776, -4.722], [-4.605, 4.433, -4.717], [-6.153, -3.553, -2.831], [-1.538, 4.441, -2.831], [-4.615, -0.888, -2.831], [-6.153, 1.776, -2.831], [-1.538, -0.888, -2.831], [-3.077, 1.776, -2.831], [-4.615, 4.441, -2.831], [-1.538, 0.888, -2.204], [-3.077, 3.553, -2.204], [-6.153, -1.776, -2.204], [-1.538, 6.217, -2.204], [-3.077, -1.776, -2.204], [-4.615, 0.888, -2.204], [-6.153, 3.553, -2.204], [-1.538, 0.888, -0.317], [-3.077, 3.553, -0.317], [-6.153, -1.776, -0.317], [-1.538, 6.217, -0.317], [-3.077, -1.776, -0.317], [-4.615, 0.888, -0.317], [-6.153, 3.553, -0.317], [-4.615, -2.664, 0.314], [-6.153, 0.0, 0.314], [-3.077, 0.0, 0.314], [-4.615, 2.664, 0.314], [0.0, 0.0, 0.314], [-1.538, 2.664, 0.314], [-3.077, 5.329, 0.314], [-4.615, -2.664, 2.206], [-6.153, 0.0, 2.206], [-3.077, 0.0, 2.206], [-4.615, 2.664, 2.206], [0.0, 0.0, 2.206], [-1.538, 2.664, 2.206], [-3.077, 5.329, 2.206], [-1.538, 0.888, 2.831], [-3.077, 3.553, 2.831], [-6.153, -1.776, 2.831], [-1.538, 6.217, 2.831], [-3.077, -1.776, 2.831], [-4.615, 0.888, 2.831], [-6.153, 3.553, 2.831], [-1.538, 0.889, 4.719], [-3.074, 3.553, 4.719], [-6.153, -1.776, 4.715], [-1.537, 6.215, 4.72], [-3.076, -1.777, 4.716], [-4.614, 0.889, 4.719], [-6.15, 3.553, 4.72], [-6.151, -3.551, 5.344], [-1.535, 4.437, 5.35], [-4.614, -0.889, 5.34], [-6.154, 1.776, 5.346], [-1.538, -0.89, 5.343], [-3.075, 1.778, 5.348], [-4.61, 4.442, 5.348], [-4.612, -0.89, 7.221], [-1.537, -0.89, 7.225], [-6.147, -3.551, 7.228], [-6.158, 1.776, 7.236], [-3.076, 1.776, 7.242], [-4.604, 4.444, 7.24], [-1.53, 4.431, 7.244], [-4.623, 2.665, 7.859], [-6.142, -0.006, 7.86], [-4.61, -2.66, 7.863], [-3.076, -0.01, 7.858], [-0.012, 0.008, 7.867], [-3.057, 5.337, 7.873], [-1.526, 2.646, 7.881], [-3.084, -0.008, 9.738], [-4.59, -2.654, 9.75], [-0.027, 0.013, 9.743], [-6.14, -0.016, 9.763], [-4.639, 2.662, 9.775], [-3.037, 5.339, 9.778], [-1.516, 2.622, 9.798], [-6.211, 1.762, 10.336], [-4.583, 4.454, 10.334], [-3.095, 1.755, 10.345], [-1.513, 4.401, 10.361], [-4.598, -0.887, 10.438], [-6.075, -3.568, 10.501], [-1.561, -0.861, 10.489], [-4.482, -1.04, 12.679], [-7.119, 2.142, 12.776], [-5.52, -3.397, 12.834], [-3.547, 1.287, 12.84], [-0.848, 3.934, 12.857], [-1.904, -0.746, 12.83], [-4.48, 4.921, 12.85], [-1.499, 1.731, 14.233], [-5.128, 2.857, 14.239], [-2.086, 5.586, 14.28], [-5.258, -3.283, 15.436], [-2.137, -0.588, 15.421], [-2.92, 3.414, 15.532], [-5.997, 0.763, 15.514], [-1.359, 1.571, 16.734], [-4.45, -1.064, 16.562], [-2.16, 5.645, 16.751], [-5.276, 2.975, 16.74], [-6.748, -1.524, 17.946], [-3.695, 1.152, 17.938], [-7.539, 2.486, 17.954], [-4.477, 5.183, 17.932], [-1.38, 1.595, 19.216], [-4.443, -1.046, 19.158], [-2.159, 5.558, 19.199], [-5.246, 2.942, 19.202], [-5.21, -3.246, 20.433], [-2.14, -0.627, 20.441], [-5.985, 0.722, 20.426], [-2.933, 3.378, 20.414], [-1.378, 1.637, 21.672], [-4.428, -1.016, 21.676], [-2.131, 5.6, 21.666], [-5.221, 2.959, 21.688], [-6.752, -1.457, 22.909], [-3.697, 1.164, 22.914], [-7.508, 2.495, 22.908], [-4.456, 5.179, 22.936]]}}, {"contact_face": "(10-10)", "contact_strains_percent": [4.4, 4.1], "area_angstrom2": 65.6, "formula": "C64Ni31Sb24Si72", "electron_barrier_eV": 0.6, "hole_barrier_eV": 2.3, "interface_energy_J_per_m2": 1.62, "rough_electron_barrier_at_the_opposite_face_eV": 1.33, "k_mesh": [6, 2, 1], "largest_force_eV_per_angstrom": 0.055, "relaxation_settled": true, "thickest_mixed_layer_angstrom": 0.0, "contact_atoms": 55, "contact_atoms_over_3.6_angstrom_from_the_semiconductors": 36, "structure_from_the_learned_potential": {"lattice_angstrom": [[0.0, 5.329, 0.0], [-12.307, 0.0, 0.0], [-0.473, 2.264, 36.532]], "species": ["Ni", "Ni", "Ni", "Ni", "Ni", "Ni", "Sb", "Sb", "Sb", "Sb", "Sb", "Sb", "Ni", "Ni", "Ni", "Ni", "Ni", "Ni", "Ni", "Si", "Si", "Si", "Si", "Si", "Si", "Si", "Si", "C", "C", "C", "C", "C", "C", "C", "C", "Si", "Si", "Si", "Si", "Si", "Si", "Si", "Si", "C", "C", "C", "C", "C", "C", "C", "C", "Si", "Si", "Si", "Si", "Si", "Si", "Si", "Si", "C", "C", "C", "C", "C", "C", "C", "C", "Si", "Si", "Si", "Si", "Si", "Si", "Si", "Si", "C", "C", "C", "C", "C", "C", "C", "C", "Si", "Si", "Si", "Si", "Si", "Si", "Si", "Si", "C", "C", "C", "C", "C", "C", "C", "C", "Si", "Si", "Si", "Si", "Si", "Si", "Si", "Si", "C", "C", "C", "C", "C", "C", "C", "C", "Si", "Si", "Si", "Si", "Si", "Si", "Si", "Si", "C", "C", "C", "C", "C", "C", "C", "C", "Si", "Si", "Si", "Si", "Si", "Si", "Si", "Si", "C", "C", "C", "C", "C", "C", "C", "C", "Si", "Si", "Si", "Si", "Si", "Si", "Si", "Si", "Ni", "Ni", "Ni", "Ni", "Ni", "Ni", "Sb", "Sb", "Sb", "Sb", "Sb", "Sb", "Ni", "Ni", "Ni", "Ni", "Ni", "Ni", "Sb", "Sb", "Sb", "Sb", "Sb", "Sb", "Ni", "Ni", "Ni", "Ni", "Ni", "Ni", "Sb", "Sb", "Sb", "Sb", "Sb", "Sb"], "cartesian_positions_angstrom": [[-3.143, 3.326, -14.84], [-11.374, 3.286, -14.745], [-7.197, 3.266, -14.701], [-11.314, 0.6, -14.75], [-3.096, 0.571, -14.641], [-7.327, 0.593, -14.62], [-9.344, 4.626, -13.513], [-5.231, 4.494, -13.47], [-1.045, 4.566, -13.498], [-3.091, 2.166, -12.695], [-11.334, 1.942, -12.568], [-7.232, 2.008, -12.475], [-9.239, 3.304, -11.213], [-1.13, 2.726, -11.122], [-5.041, 2.625, -11.087], [-5.868, 0.014, -11.084], [-0.304, 0.081, -11.055], [-9.972, 0.438, -10.998], [-3.138, 0.392, -10.968], [-7.85, 4.706, -9.949], [-11.031, 4.135, -9.849], [-3.065, 2.2, -9.75], [-4.441, 4.335, -9.73], [-1.787, 4.398, -9.736], [-11.961, 1.767, -9.712], [-8.838, 1.785, -9.648], [-6.418, 1.648, -9.648], [-7.715, 4.454, -7.97], [-10.804, 4.403, -7.919], [-3.066, 1.805, -7.874], [-4.621, 4.442, -7.852], [-1.557, 4.442, -7.858], [-12.271, 1.746, -7.846], [-9.216, 1.793, -7.817], [-6.141, 1.77, -7.806], [-9.252, 5.315, -7.287], [-6.176, 5.314, -7.252], [-12.31, 5.305, -7.248], [-3.086, 0.019, -7.241], [-7.684, 2.691, -7.231], [-1.52, 2.661, -7.242], [-4.606, 2.669, -7.218], [-10.756, 2.661, -7.215], [-9.239, -0.007, -5.371], [-10.766, 2.664, -5.332], [-6.166, 5.322, -5.352], [-7.689, 2.679, -5.34], [-3.08, 5.337, -5.347], [-4.612, 2.665, -5.334], [-0.001, -0.008, -5.351], [-1.53, 2.66, -5.348], [-10.769, 4.439, -4.717], [0.004, 1.771, -4.716], [-7.7, 4.445, -4.716], [-9.227, 1.773, -4.724], [-4.62, 4.444, -4.718], [-6.155, 1.776, -4.72], [-1.539, 4.44, -4.72], [-3.072, 1.779, -4.714], [-10.768, 4.441, -2.831], [0.0, 1.776, -2.831], [-7.692, 4.441, -2.831], [-9.23, 1.776, -2.831], [-4.615, 4.441, -2.831], [-6.153, 1.776, -2.831], [-1.538, 4.441, -2.831], [-3.077, 1.776, -2.831], [0.0, 3.553, -2.204], [-1.538, 0.888, -2.204], [-9.23, 3.553, -2.204], [-10.768, 0.888, -2.204], [-6.153, 3.553, -2.204], [-7.692, 0.888, -2.204], [-3.077, 3.553, -2.204], [-4.615, 0.888, -2.204], [0.0, 3.553, -0.317], [-1.538, 0.888, -0.317], [-9.23, 3.553, -0.317], [-10.768, 0.888, -0.317], [-6.153, 3.553, -0.317], [-7.692, 0.888, -0.317], [-3.077, 3.553, -0.317], [-4.615, 0.888, -0.317], [-9.23, 0.0, 0.314], [-10.768, 2.664, 0.314], [-6.153, 5.329, 0.314], [-7.692, 2.664, 0.314], [-3.077, 5.329, 0.314], [-4.615, 2.664, 0.314], [0.0, 0.0, 0.314], [-1.538, 2.664, 0.314], [-9.23, 0.0, 2.206], [-10.768, 2.664, 2.206], [-6.153, 5.329, 2.206], [-7.692, 2.664, 2.206], [-3.077, 5.329, 2.206], [-4.615, 2.664, 2.206], [0.0, 0.0, 2.206], [-1.538, 2.664, 2.206], [0.0, 3.553, 2.831], [-1.538, 0.888, 2.831], [-9.23, 3.553, 2.831], [-10.768, 0.888, 2.831], [-6.153, 3.553, 2.831], [-7.692, 0.888, 2.831], [-3.077, 3.553, 2.831], [-4.615, 0.888, 2.831], [0.004, 3.556, 4.721], [-1.537, 0.892, 4.715], [-9.226, 3.55, 4.736], [-10.764, 0.888, 4.725], [-6.158, 3.551, 4.733], [-7.693, 0.885, 4.732], [-3.08, 3.557, 4.719], [-4.62, 0.891, 4.723], [-10.762, 4.442, 5.346], [0.004, 1.778, 5.33], [-7.692, 4.442, 5.366], [-9.227, 1.771, 5.358], [-4.621, 4.445, 5.342], [-6.159, 1.773, 5.355], [-1.539, 4.444, 5.326], [-3.078, 1.778, 5.327], [-1.539, 4.445, 7.215], [-3.074, 1.777, 7.216], [-12.303, 1.78, 7.224], [-4.62, 4.449, 7.238], [-10.764, 4.444, 7.248], [-6.159, 1.773, 7.262], [-9.23, 1.767, 7.27], [-7.69, 4.446, 7.285], [-1.538, 2.671, 7.807], [-4.61, 2.671, 7.836], [-12.309, 5.331, 7.837], [-3.077, 5.329, 7.84], [-10.77, 2.67, 7.855], [-7.695, 2.667, 7.892], [-6.142, 5.329, 7.906], [-9.238, 5.319, 7.909], [-1.534, 2.664, 9.704], [-4.587, 2.666, 9.719], [-0.018, 5.329, 9.735], [-3.063, 5.327, 9.749], [-10.784, 2.66, 9.764], [-6.12, 5.327, 9.822], [-7.709, 2.664, 9.823], [-9.246, 5.284, 9.848], [-3.063, 1.771, 10.297], [-0.015, 1.764, 10.317], [-1.538, 4.445, 10.345], [-9.261, 1.768, 10.364], [-6.119, 1.816, 10.402], [-7.661, 4.438, 10.48], [-4.538, 4.385, 10.493], [-10.873, 4.394, 10.497], [-1.546, 2.841, 11.907], [-6.032, 5.336, 11.99], [-9.604, 0.26, 12.012], [-5.794, 2.72, 12.454], [-11.659, 4.177, 12.728], [-3.771, 4.216, 12.735], [-11.736, 1.537, 12.923], [-3.622, 1.505, 12.933], [-7.784, 1.458, 13.164], [-1.57, 4.137, 14.14], [-9.672, 4.246, 14.268], [-5.772, 4.36, 14.377], [-11.869, 0.195, 15.162], [-11.763, 2.871, 15.173], [-3.663, 2.885, 15.197], [-3.568, 0.218, 15.198], [-7.743, 2.882, 15.279], [-7.753, 0.266, 15.457], [-1.56, 1.57, 16.244], [-5.648, 1.587, 16.364], [-9.831, 1.544, 16.341], [-3.622, 4.243, 17.459], [-7.726, 4.173, 17.582], [-11.823, 4.218, 17.44], [-5.658, 2.892, 18.583], [-9.788, 2.883, 18.588], [-1.57, 2.889, 18.482], [-5.668, 0.215, 18.582], [-9.789, 0.216, 18.557], [-1.557, 0.224, 18.51], [-3.599, 1.592, 19.561], [-7.725, 1.552, 19.643], [-11.845, 1.548, 19.572], [-5.671, 4.145, 20.833], [-9.763, 4.26, 20.813], [-1.557, 4.179, 20.755]]}, "structure_relaxed_in_r2scan": {"lattice_angstrom": [[0.0, 5.329, 0.0], [-12.307, 0.0, 0.0], [-0.474, 2.218, 36.562]], "species": ["Ni", "Ni", "Ni", "Ni", "Ni", "Ni", "Sb", "Sb", "Sb", "Sb", "Sb", "Sb", "Ni", "Ni", "Ni", "Ni", "Ni", "Ni", "Ni", "Si", "Si", "Si", "Si", "Si", "Si", "Si", "Si", "C", "C", "C", "C", "C", "C", "C", "C", "Si", "Si", "Si", "Si", "Si", "Si", "Si", "Si", "C", "C", "C", "C", "C", "C", "C", "C", "Si", "Si", "Si", "Si", "Si", "Si", "Si", "Si", "C", "C", "C", "C", "C", "C", "C", "C", "Si", "Si", "Si", "Si", "Si", "Si", "Si", "Si", "C", "C", "C", "C", "C", "C", "C", "C", "Si", "Si", "Si", "Si", "Si", "Si", "Si", "Si", "C", "C", "C", "C", "C", "C", "C", "C", "Si", "Si", "Si", "Si", "Si", "Si", "Si", "Si", "C", "C", "C", "C", "C", "C", "C", "C", "Si", "Si", "Si", "Si", "Si", "Si", "Si", "Si", "C", "C", "C", "C", "C", "C", "C", "C", "Si", "Si", "Si", "Si", "Si", "Si", "Si", "Si", "C", "C", "C", "C", "C", "C", "C", "C", "Si", "Si", "Si", "Si", "Si", "Si", "Si", "Si", "Ni", "Ni", "Ni", "Ni", "Ni", "Ni", "Sb", "Sb", "Sb", "Sb", "Sb", "Sb", "Ni", "Ni", "Ni", "Ni", "Ni", "Ni", "Sb", "Sb", "Sb", "Sb", "Sb", "Sb", "Ni", "Ni", "Ni", "Ni", "Ni", "Ni", "Sb", "Sb", "Sb", "Sb", "Sb", "Sb"], "cartesian_positions_angstrom": [[-3.157, 3.355, -14.822], [-11.381, 3.309, -14.769], [-7.192, 3.306, -14.698], [-11.339, 0.627, -14.762], [-3.078, 0.62, -14.658], [-7.319, 0.629, -14.663], [-9.341, 4.662, -13.527], [-5.234, 4.596, -13.518], [-1.032, 4.626, -13.527], [-3.034, 2.187, -12.655], [-11.317, 1.964, -12.576], [-7.2, 2.042, -12.491], [-9.224, 3.318, -11.223], [-1.04, 2.758, -11.077], [-4.996, 2.58, -11.058], [-5.867, 0.029, -11.086], [-0.343, 0.09, -11.062], [-9.998, 0.424, -10.971], [-3.133, 0.388, -10.954], [-7.844, 4.74, -9.946], [-11.066, 4.12, -9.86], [-3.032, 2.205, -9.74], [-4.452, 4.326, -9.728], [-1.802, 4.397, -9.711], [-11.915, 1.697, -9.7], [-8.879, 1.796, -9.652], [-6.42, 1.653, -9.647], [-7.718, 4.454, -7.966], [-10.816, 4.395, -7.928], [-3.065, 1.8, -7.872], [-4.626, 4.437, -7.853], [-1.562, 4.44, -7.844], [-12.267, 1.737, -7.848], [-9.215, 1.791, -7.811], [-6.145, 1.768, -7.808], [-9.258, 5.312, -7.291], [-6.178, 5.313, -7.254], [-12.312, 5.3, -7.246], [-3.091, 0.013, -7.241], [-7.687, 2.69, -7.229], [-1.519, 2.656, -7.243], [-4.607, 2.665, -7.223], [-10.757, 2.658, -7.214], [-9.24, -0.01, -5.369], [-10.767, 2.663, -5.33], [-6.165, 5.32, -5.35], [-7.687, 2.678, -5.337], [-3.082, 5.333, -5.344], [-4.61, 2.663, -5.334], [-0.0, -0.011, -5.346], [-1.528, 2.657, -5.346], [-10.77, 4.437, -4.719], [0.004, 1.768, -4.719], [-7.7, 4.443, -4.72], [-9.228, 1.772, -4.729], [-4.62, 4.441, -4.721], [-6.153, 1.775, -4.724], [-1.539, 4.438, -4.724], [-3.072, 1.776, -4.718], [-10.768, 4.441, -2.831], [0.0, 1.776, -2.831], [-7.692, 4.441, -2.831], [-9.23, 1.776, -2.831], [-4.615, 4.441, -2.831], [-6.153, 1.776, -2.831], [-1.538, 4.441, -2.831], [-3.077, 1.776, -2.831], [0.0, 3.553, -2.204], [-1.538, 0.888, -2.204], [-9.23, 3.553, -2.204], [-10.768, 0.888, -2.204], [-6.153, 3.553, -2.204], [-7.692, 0.888, -2.204], [-3.077, 3.553, -2.204], [-4.615, 0.888, -2.204], [0.0, 3.553, -0.317], [-1.538, 0.888, -0.317], [-9.23, 3.553, -0.317], [-10.768, 0.888, -0.317], [-6.153, 3.553, -0.317], [-7.692, 0.888, -0.317], [-3.077, 3.553, -0.317], [-4.615, 0.888, -0.317], [-9.23, 0.0, 0.314], [-10.768, 2.664, 0.314], [-6.153, 5.329, 0.314], [-7.692, 2.664, 0.314], [-3.077, 5.329, 0.314], [-4.615, 2.664, 0.314], [0.0, 0.0, 0.314], [-1.538, 2.664, 0.314], [-9.23, 0.0, 2.206], [-10.768, 2.664, 2.206], [-6.153, 5.329, 2.206], [-7.692, 2.664, 2.206], [-3.077, 5.329, 2.206], [-4.615, 2.664, 2.206], [0.0, 0.0, 2.206], [-1.538, 2.664, 2.206], [0.0, 3.553, 2.831], [-1.538, 0.888, 2.831], [-9.23, 3.553, 2.831], [-10.768, 0.888, 2.831], [-6.153, 3.553, 2.831], [-7.692, 0.888, 2.831], [-3.077, 3.553, 2.831], [-4.615, 0.888, 2.831], [0.004, 3.556, 4.717], [-1.536, 0.892, 4.713], [-9.224, 3.551, 4.732], [-10.764, 0.889, 4.721], [-6.156, 3.553, 4.731], [-7.691, 0.886, 4.729], [-3.079, 3.556, 4.717], [-4.618, 0.891, 4.721], [-10.762, 4.443, 5.344], [0.004, 1.779, 5.332], [-7.69, 4.444, 5.367], [-9.226, 1.772, 5.356], [-4.618, 4.447, 5.346], [-6.156, 1.775, 5.357], [-1.538, 4.444, 5.328], [-3.076, 1.778, 5.33], [-1.536, 4.445, 7.212], [-3.071, 1.779, 7.214], [-12.301, 1.782, 7.22], [-4.617, 4.453, 7.238], [-10.763, 4.446, 7.238], [-6.156, 1.777, 7.258], [-9.228, 1.77, 7.258], [-7.688, 4.448, 7.28], [-1.534, 2.671, 7.82], [-4.607, 2.675, 7.843], [-12.308, 5.331, 7.84], [-3.071, 5.331, 7.847], [-10.765, 2.673, 7.858], [-7.695, 2.668, 7.893], [-6.141, 5.333, 7.916], [-9.238, 5.321, 7.908], [-1.526, 2.659, 9.713], [-4.58, 2.67, 9.715], [-0.015, 5.326, 9.725], [-3.051, 5.327, 9.746], [-10.775, 2.661, 9.754], [-6.111, 5.336, 9.824], [-7.704, 2.664, 9.814], [-9.247, 5.288, 9.833], [-3.067, 1.766, 10.302], [0.004, 1.754, 10.32], [-1.528, 4.449, 10.365], [-9.254, 1.77, 10.36], [-6.116, 1.833, 10.405], [-7.671, 4.437, 10.491], [-4.522, 4.388, 10.501], [-10.876, 4.393, 10.499], [-1.536, 2.814, 11.893], [-6.091, 5.342, 11.948], [-9.572, 0.259, 11.998], [-5.801, 2.692, 12.468], [-11.654, 4.189, 12.719], [-3.813, 4.231, 12.736], [-11.72, 1.532, 12.917], [-3.616, 1.511, 12.925], [-7.799, 1.471, 13.202], [-1.58, 4.094, 14.135], [-9.682, 4.252, 14.274], [-5.807, 4.376, 14.356], [-11.903, 0.19, 15.144], [-11.774, 2.863, 15.181], [-3.701, 2.868, 15.184], [-3.548, 0.197, 15.162], [-7.751, 2.878, 15.298], [-7.772, 0.245, 15.49], [-1.576, 1.559, 16.231], [-5.652, 1.579, 16.37], [-9.855, 1.539, 16.344], [-3.63, 4.238, 17.46], [-7.732, 4.153, 17.62], [-11.833, 4.224, 17.449], [-5.658, 2.864, 18.614], [-9.79, 2.876, 18.606], [-1.588, 2.882, 18.476], [-5.668, 0.199, 18.58], [-9.811, 0.215, 18.555], [-1.568, 0.224, 18.52], [-3.6, 1.578, 19.593], [-7.733, 1.506, 19.65], [-11.863, 1.549, 19.582], [-5.667, 4.149, 20.856], [-9.768, 4.262, 20.829], [-1.563, 4.175, 20.75]]}}], "notes_on_the_results": {"notes": ["the search could add or remove atoms at the chemical potentials given, as if from a reservoir, and the interface energy includes what that gained; had the two crystals been their only source, with pure elements left over, the same cells would give 2.02 J/m², or less if those elements reacted in turn"]}, "run_times": ["structure search with the learned potential PET-MAD, 2 runs (169 to 191 atoms): 1,336 to 1,638 s each on 16 vCPUs (AMD EPYC).", "r²SCAN relaxation in our DFT code, 2 runs (169 to 191 atoms): 99 to 279 s each on 16 vCPUs (AMD EPYC).", "r²SCAN single point in our DFT code (169 atoms): 978 s on 16 vCPUs (AMD EPYC).", "r²SCAN single point in our DFT code (191 atoms): 168 s on 16 vCPUs (AMD EPYC)."]}